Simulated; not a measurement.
{"formula": "Ag3Au7Zn2", "space_group": "P2/m", "property": "optical response and colour of a metal", "method": {"name": "r²SCAN", "program": "dft", "known_error": "In our tests on 21 metals, its reflectance near 633 nm missed the measured one by 4 percentage points in the median, but by 19 to 28 in copper, TiN and AuAl₂, and in an earlier test by 38 in VN."}, "notes": ["The spectrum is that of independent particles, without local fields or spin–orbit coupling. The free electrons' damping isn't calculated, but taken as 0.1 eV. The transitions between bands are smeared by 0.1 eV, and their lifetimes, which would smooth peaks and dips, are left out.", "A reflectance is a flat surface's at normal incidence, and the colour is that of its mirror reflection in daylight. They and ε are means over polarisations. The film is free-standing and has that mean ε, and the sunlight is AM1.5G. The sphere is far smaller than the wavelength, and a value for a range is a mean over photon energy.", "r²SCAN puts the filled d bands of Ag and Au too high, so any transitions from them begin too low, in a true metal by some tenths of an eV.", "The lowest plasmon is taken as the first energy at which ε₁ rises through zero with an ε₂ under 2, or under 5 if that zero is sharp."], "values": {"unscreened_plasma_energy_of_free_electrons_eV": 6.49, "least_unscreened_plasma_energy_over_polarisations_eV": 4.81, "polarisation_of_plasmon_and_onset": "in the direction in which the crystal conducts best", "lowest_plasmon_eV": null, "interband_onset_eV": null, "reflectance_percent": {"450 nm": 58, "550 nm": 75, "633 nm": 83, "650 nm": 84}, "permittivity_at_633_nm": {"ε1": -17, "ε2": 7.9}, "interband_ε2": {"0.5 eV": 109, "0.75 eV": 55, "1 eV": 37, "1.25 eV": 29, "1.5 eV": 18, "2 eV": 7.0, "3 eV": 6.2, "5 eV": 4.2}, "plasmonic_quality_−ε1/ε2_at_633_nm": 2.1, "colour_CIELAB": {"L*": 89, "a*": 1, "b*": 14, "C*": 14}, "sunlight_absorbed_by_an_opaque_piece_percent": 22, "daylight_through_a_10_nm_film_percent": 41, "width_of_hyperbolic_range_eV": 0.0, "absorption_of_a_small_sphere_in_water_um2_per_um3": {"400 to 700 nm": 27, "700 to 1350 nm": 1.9}, "mean_interband_ε2_from_800_to_2500_nm": 44}, "structure": {"cell": {"a": 4.728, "b": 2.859, "c": 15.702, "beta": 94.1}, "sites": [["Ag", "1a", 0, 0, 0], ["Ag", "2n", 0.2775, 0.5, 0.6204], ["Au", "1e", 0.5, 0.5, 0], ["Au", "2m", 0.2351, 0, 0.451], ["Au", "2m", 0.2549, 0, 0.7859], ["Au", "2n", 0.2252, 0.5, 0.1503], ["Zn", "2m", 0.2593, 0, 0.2922]], "relaxed_in": "r²SCAN", "starting_structure": "a calculated one from the Alexandria database"}, "ground_state": {"method": "r²SCAN", "program": "dft", "energy_above_hull_meV_per_atom": 71, "magnetic_order": "none"}, "notes_on_the_results": {"notes": ["The free electrons' plasma energy is 6.49 eV (7.3 at 8° from a, 7.1 along b and 4.8 nearly perpendicular to the ab plane). The plasmon is given for light polarised in the direction in which the crystal conducts best. That polarisation's ε₁ first rises through zero at 6.04 eV, but with an ε₂ of 3.5 that is too damped to count as a plasmon. With such a loss a zero counts only if its width is under a fifth of its energy, and this one's width is more than that energy. That polarisation has no plasmon up to 23 eV.", "For light polarised in the direction in which the crystal conducts best, the ε₂ of the transitions between bands is already over 1 at 0.3 eV, the lowest energy that is looked at, so no onset is given.", "At 633 nm, depending on the polarisation, the reflectance runs from 80 to 87%, a contrast of 7 points.", "The absorption of a small sphere of it in water has no strong, clear peak between 0.5 and 5 eV, but rises to 92 μm² per μm³ by 5 eV. The sphere's plasmon needs ε₁ near −3.5 and a small ε₂.", "From 5.61 eV to 6.47 eV, ε₁ is negative for one polarisation and positive for another, and that is the widest of several such stretches. But to count as hyperbolic it has to be larger in size than ε₂ in both, and no such range is 0.05 eV wide. Within that stretch it comes nearest at 6.14 eV, where ε is −0.21 + 3.5i along b and 0.22 + 3.6i at 34° from a."]}, "run_times": {"this_property": ["r²SCAN single point with independent-particle optics (12 atoms, 280 k-points, 174 bands, k·p interpolation between the k-points): 2.2 min on 16 vCPUs (Intel Xeon)."]}}